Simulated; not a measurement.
{"fragment": "HCl", "formula": "HCl", "face": "W(110)", "about": "Part of a network of reactions for the thermal atomic layer deposition of W on itself. The slab was cut from the crystal at rev-vdW-DF2's lattice (a = 3.172 Å), and is 6.7 Å thick, with its lowest 50% of atoms held. In rev-vdW-DF2's tests of this slab with Cl, CO and an adatom, a finer k-mesh than the energies' moved an energy of adsorption by up to 0.04 eV (2.1%), a wider cell (where the site was the same) by 0.010 eV (0.5%), and more held layers by 0.02 eV (0.8%), where the percentages are of those energies' mean size.", "method": "Plane-wave PAW DFT. rev-vdW-DF2 made the structures and vibrations, from starts that learned potentials proposed, and r²SCAN+rVV10, optB88-vdW and RPBE are single points on those structures. optB88-vdW is close kin to rev-vdW-DF2, so their agreement shows little, and RPBE has no dispersion, so it binds large fragments too weakly. A star marks what is adsorbed. Each fragment is alone in its cell on a clean face, where a film that grows is crowded and rough. Energies are electronic, with no zero-point energy unless they say so. The slab is W64, with its lowest 32 atoms held, in a cell of 1.14 nm² by 25 Å, with a dipole correction. Its k-mesh is 3×3 for structures and 3×3 for energies, which are extrapolated from a Gaussian smearing of 0.2 eV. Each energy had a search for lower electronic states. rev-vdW-DF2's also tested for a magnet, and the other methods have spin only where it found one. Free molecules and solids were relaxed in rev-vdW-DF2 too, in cells and meshes of their own, and each method has one cutoff for them and the slab. Atoms count as bonded within 1.22 times the sum of their covalent radii plus 0.1 Å, and hollows of different stacking aren't told apart. Wavenumbers are with the slab held still, so by the reduced mass the stretch of a bond to one of its atoms is too low, by up to about half where that atom is much the lighter.", "search": "The learned potential PET-MAD relaxed 32 starts, which were made by docking it at random sites. It then tried 16 changes to the lowest. Another learned potential relaxed 48 more starts. DFT relaxed 4 of the proposed structures.", "known_errors": ["Against 9 binding energies of H, O and small molecules on Ru, Rh and Ir, derived from measurements, the mean absolute error was 0.33 eV (29% of the mean size) in rev-vdW-DF2, 0.49 (43%) in r²SCAN+rVV10, 0.33 (29%) in optB88-vdW and 0.29 (25%) in RPBE. In rev-vdW-DF2, all of them were too strong. RPBE's error is mostly that of NH₃ and two alkanes, which it binds too weakly or not at all. In rev-vdW-DF2, 7 differences between them of over 0.2 eV (0.61 on average) were 25% off, and 100% had the right sign. So rev-vdW-DF2 missed our pass mark (0.2 eV and 25%, with differences under 50% off and 85% right in sign). Trends between faces are barely tested. No measured case had a halogen, a precursor or a large ligand, or was on Mo or a compound.", "A random 75 early fragments were searched again, about three times as hard and from another seed. In rev-vdW-DF2 that found a state over 0.1 eV lower (3% of a mean formation energy) in 6 of them, by at most 0.8 eV. The larger ones among them had had about 50 to 65 starts on PET-MAD, where later ones have 112."], "first_starts_that_became_something_else_on_PET-MAD": {"Cl* + H*": 20}, "adsorption_energy_eV": {"reaction": "HCl(g) → HCl*", "rev-vdW-DF2": -0.34, "r²SCAN+rVV10": -0.43, "optB88-vdW": -0.35, "RPBE": 0.07, "range": "0.50 eV, 168% of their mean size (0.09 eV without RPBE)", "signs": "differ, but only by RPBE's"}, "desorption": {"about": "Whole, by detailed balance with an ideal gas, assuming that every collision sticks with no barrier, on 15 sites a nm². It may react sooner. The adsorbate's atoms vibrate harmonically on a rigid slab, with imaginary modes and those under 50 cm⁻¹ raised to that, which understates the entropy of what is loosely bound.", "°C": [200, 300, 400], "rev-vdW-DF2_zero_point_change_on_adsorbing_eV": 0.03, "free_energy_of_adsorption_at_10_Pa_eV": {"rev-vdW-DF2": [0.63, 0.83, 1.02], "r²SCAN+rVV10": [0.55, 0.74, 0.94], "optB88-vdW": [0.63, 0.82, 1.02]}, "log10_rate_constant_per_s": {"rev-vdW-DF2": [10.9, 11.4, 11.7], "r²SCAN+rVV10": [10.0, 10.6, 11.1], "optB88-vdW": [10.8, 11.3, 11.7], "range": [0.9, 0.8, 0.6]}, "unbound_at_this_structure_or_too_weakly_bound_for_a_rate_in": ["RPBE"]}, "in_rev-vdW-DF2": {"bonded": "Cl to 1 W", "bonds_to_the_slab_Å": {"Cl1–W(s)": [2.69]}, "own_bonds_Å": {"Cl1–H2": 1.31}, "bader_charge_e": -0.01, "bader_charges_e": {"Cl1": -0.3, "H2": 0.29}, "work_function_eV": {"clean": 5.02, "with_it": 4.58}, "d_band_centre_of_the_bonded_atoms_when_clean_eV": 0.0, "largest_move_of_a_slab_atom_Å": 0.07, "wavenumbers_cm-1": "52 54 120 124 366 2636", "structure_Å": "Cl1 0.00 0.00 2.75; H2 0.74 1.04 3.03; W(s) 0.05 0.08 0.07"}, "run_times": ["a search for a fragment's poses with the learned potential PET-MAD (66 atoms): 119 s on 16 vCPUs (Intel Xeon).", "relaxations with a learned potential, and not DFT (66 atoms): 6 s on one shared H100.", "rev-vdW-DF2 relaxation of a slab, 5 runs (64 to 66 atoms): 78 to 497 s each on 16 vCPUs (AMD EPYC, Intel Xeon).", "rev-vdW-DF2 single point on a slab, with a search for lower electronic states, 3 runs (64 to 66 atoms): 122 to 322 s each on 16 vCPUs (AMD EPYC, Intel Xeon).", "r²SCAN+rVV10 single point on a slab, with a search for lower electronic states, 2 runs (64 to 66 atoms): 151 to 184 s each on 16 vCPUs (AMD EPYC).", "optB88-vdW single point on a slab, with a search for lower electronic states, 2 runs (64 to 66 atoms): 45 to 55 s each on 16 vCPUs (AMD EPYC).", "RPBE single point on a slab, with a search for lower electronic states, 2 runs (64 to 66 atoms): 29 to 77 s each on 16 vCPUs (AMD EPYC, Intel Xeon).", "rev-vdW-DF2 force constants of an adsorbate by finite differences in the DFT code (66 atoms): 324 s on 16 vCPUs (AMD EPYC)."]}